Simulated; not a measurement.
{"formula": "LaSn", "space_group": "Cmcm", "property": "Bader charges", "method": {"name": "r²SCAN, with Bader's analysis of the density", "program": "our DFT code", "known_error": "In our tests on over 100 crystals, our DFT code's and VASP's mean charges of an element differed by 0.01 e in the median, and by about 0.3 e at most, in perchlorates, where our DFT code's match a calculation with all the electrons."}, "notes": ["A Bader charge is not an oxidation state: in a salt it's usually smaller, and in an alloy it also counts how the atoms share the space.", "Our own script averages the atoms' charges, and gives any maximum of the density on a bond between two like atoms of a non-metal or metalloid to those atoms.", "Electrons between the atoms, as in an electride, count as an atom's unless the density has a maximum there.", "The values leave out spin–orbit coupling."], "structure": {"cell": {"a": 4.839, "b": 12.006, "c": 4.446}, "sites": [["La", "4c", 0, 0.1361, 0.25], ["Sn", "4c", 0, 0.4136, 0.25]], "relaxed_in": "r²SCAN", "starting_structure": "a calculated one from the Materials Project"}, "values": {"mean_charges_e": {"La": 1.31, "Sn": -1.31}, "mean_basin_volumes_Å3": {"La": 26.7, "Sn": 37.8}}, "ground_state": {"method": "r²SCAN", "program": "our DFT code", "energy_above_hull_meV_per_atom": 0, "magnetic_order": "none"}, "run_times": {"this_property": ["Our DFT code, r²SCAN single point with Bader charges (4 atoms, 1,600 k-points): 22 s on 4 vCPUs (AMD EPYC)."]}}